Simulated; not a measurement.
{"material": "amorphous B₀.₈Ta₀.₂O₁.₇ on GaN", "family": "amorphous insulators on GaN and silicon carbide", "design": {"channel": "GaN", "host": "B", "guest": "Ta", "share": 0.2, "nitrogen": 0}, "what": "one periodic stack of amorphous B₀.₈Ta₀.₂O₁.₇ and GaN(0001), with two interfaces", "formula": "Ga120Ta9B37H18N120O87", "method": "Quenched from the melt with the learned potential PET-MAD, and partly relaxed in r²SCAN with the channel's inner planes held. The barriers use this stack's line-up, HSE06 edges for the channel, and dielectric-dependent PBE0 edges for the vibrating glass. The channel is two mirrored halves, whose backs are capped with hydrogen and face each other across a gap.", "check_against_measurements": {"summary": "Barriers for holes were compared with 18 photoemission values from three groups, mostly of simple oxides on GaN. A change of insulator within one group's values was 0.63 eV off, against 1.03 eV for predicting no change, but among the metal oxides alone it was hardly better than predicting no change. Barriers for electrons failed the same check (1.6 eV off, no better than no change), and oxynitrides, the interface's own dipole and the other properties are unchecked.", "properties": {"barrier for holes": {"bar": "missed, with an error in a change of 0.63 eV, where 0.5 was allowed and predicting no change gives 1.03", "least_change_taken_as_resolved": "0.65 eV"}}, "failed": {"barrier for electrons": "an error in a change of 1.63 eV, against a bar of 0.50 and 1.60 for predicting no change"}}, "known_limit": "Against 12 measured cases on GaN and SiC, ten of this method's conduction edges were within about 0.8 eV, as often high as low. MgO's was about 3 eV too low, and that of an oxide of Al and Ti 1.5 eV too high. So a change in the barrier for electrons between insulators was no better than predicting none.", "caveats": ["By our own rule, a cell is partly crystallised if its cations' strongest Bragg peak is over half a perfect crystal's. Glassy ones have 0.15 to 0.4 of it, and some lie between.", "The hybrid's gaps of these glasses can miss those of real films by about 2 eV either way. Silica's is 9.9 eV against a measured 8.9 (Afanas'ev and Stesmans, 2000), and MgO's barriers on GaN are 2.3 eV for holes and 0.1 for electrons, against a measured 1.2 and 2.8 (Supardan and colleagues, 2019)."], "quench_ps": 13.8, "partly_crystallised": false, "strongest_bragg_peak_of_the_cations": 0.133, "barriers_ev": {"electrons": 2.253, "holes": 2.12}, "r2scan_gap_at_one_k_point_ev": 2.414, "largest_force_left_ev_angstrom": 0.101, "structure_from_learned_potential": {"lattice_angstrom": [[9.567, 5.524, 0.0], [-9.567, 5.524, 0.0], [0.0, 0.0, 45.798]], "sites_fractional": [["Ga", 0.9954, 0.4954, 0.6133], ["Ga", 0.163, 0.8322, 0.6083], ["Ga", 0.9912, 0.9983, 0.6113], ["Ga", 0.1646, 0.3345, 0.6119], ["Ga", 0.3309, 0.6645, 0.6123], ["Ga", 0.3335, 0.1652, 0.6136], ["Ga", 0.4976, 0.4995, 0.6127], ["Ga", 0.6638, 0.8298, 0.6129], ["Ga", 0.4994, 0.9966, 0.611], ["Ga", 0.6638, 0.3292, 0.613], ["Ga", 0.8285, 0.6607, 0.613], ["Ga", 0.8302, 0.1671, 0.6112], ["N", 0.1618, 0.6642, 0.5987], ["N", 0.3306, 0.9971, 0.5986], ["N", 0.164, 0.1642, 0.6], ["N", 0.3321, 0.4999, 0.598], ["N", 0.4992, 0.8303, 0.5981], ["N", 0.4975, 0.3311, 0.5991], ["N", 0.6658, 0.6651, 0.5986], ["N", 0.8267, 0.9978, 0.5977], ["N", 0.6627, 0.1656, 0.5972], ["N", 0.8292, 0.4965, 0.5981], ["N", 0.9953, 0.8307, 0.5989], ["N", 0.9979, 0.3326, 0.5978], ["Ga", 0.1658, 0.665, 0.5558], ["Ga", 0.334, 0.0006, 0.5555], ["Ga", 0.1667, 0.1668, 0.5565], ["Ga", 0.3337, 0.5003, 0.5559], ["Ga", 0.5005, 0.833, 0.5559], ["Ga", 0.5005, 0.3334, 0.5565], ["Ga", 0.6665, 0.6664, 0.5562], ["Ga", 0.8316, 0.9996, 0.5556], ["Ga", 0.6666, 0.1674, 0.5555], ["Ga", 0.8326, 0.4992, 0.5562], ["Ga", 0.9982, 0.8323, 0.5556], ["Ga", 0.9996, 0.3335, 0.5558], ["N", 0.0, 0.5, 0.542], ["N", 0.1667, 0.8333, 0.542], ["N", 0.0, 0.0, 0.542], ["N", 0.1667, 0.3333, 0.542], ["N", 0.3333, 0.6667, 0.542], ["N", 0.3333, 0.1667, 0.542], ["N", 0.5, 0.5, 0.542], ["N", 0.6667, 0.8333, 0.542], ["N", 0.5, 0.0, 0.542], ["N", 0.6667, 0.3333, 0.542], ["N", 0.8333, 0.6667, 0.542], ["N", 0.8333, 0.1667, 0.542], ["Ga", 0.0, 0.5, 0.4992], ["Ga", 0.1667, 0.8333, 0.4992], ["Ga", 0.0, 0.0, 0.4992], ["Ga", 0.1667, 0.3333, 0.4992], ["Ga", 0.3333, 0.6667, 0.4992], ["Ga", 0.3333, 0.1667, 0.4992], ["Ga", 0.5, 0.5, 0.4992], ["Ga", 0.6667, 0.8333, 0.4992], ["Ga", 0.5, 0.0, 0.4992], ["Ga", 0.6667, 0.3333, 0.4992], ["Ga", 0.8333, 0.6667, 0.4992], ["Ga", 0.8333, 0.1667, 0.4992], ["N", 0.1667, 0.6667, 0.4852], ["N", 0.3333, 1.0, 0.4852], ["N", 0.1667, 0.1667, 0.4852], ["N", 0.3333, 0.5, 0.4852], ["N", 0.5, 0.8333, 0.4852], ["N", 0.5, 0.3333, 0.4852], ["N", 0.6667, 0.6667, 0.4852], ["N", 0.8333, 1.0, 0.4852], ["N", 0.6667, 0.1667, 0.4852], ["N", 0.8333, 0.5, 0.4852], ["N", 0.0, 0.8333, 0.4852], ["N", 1.0, 0.3333, 0.4852], ["Ga", 0.1667, 0.6667, 0.4425], ["Ga", 0.3333, 1.0, 0.4425], ["Ga", 0.1667, 0.1667, 0.4425], ["Ga", 0.3333, 0.5, 0.4425], ["Ga", 0.5, 0.8333, 0.4425], ["Ga", 0.5, 0.3333, 0.4425], ["Ga", 0.6667, 0.6667, 0.4425], ["Ga", 0.8333, 1.0, 0.4425], ["Ga", 0.6667, 0.1667, 0.4425], ["Ga", 0.8333, 0.5, 0.4425], ["Ga", 0.0, 0.8333, 0.4425], ["Ga", 1.0, 0.3333, 0.4425], ["N", 0.0, 0.5, 0.4285], ["N", 0.1667, 0.8333, 0.4285], ["N", 0.0, 0.0, 0.4285], ["N", 0.1667, 0.3333, 0.4285], ["N", 0.3333, 0.6667, 0.4285], ["N", 0.3333, 0.1667, 0.4285], ["N", 0.5, 0.5, 0.4285], ["N", 0.6667, 0.8333, 0.4285], ["N", 0.5, 0.0, 0.4285], ["N", 0.6667, 0.3333, 0.4285], ["N", 0.8333, 0.6667, 0.4285], ["N", 0.8333, 0.1667, 0.4285], ["Ga", 0.0, 0.5, 0.3858], ["Ga", 0.1667, 0.8333, 0.3858], ["Ga", 0.0, 0.0, 0.3858], ["Ga", 0.1667, 0.3333, 0.3858], ["Ga", 0.3333, 0.6667, 0.3858], ["Ga", 0.3333, 0.1667, 0.3858], ["Ga", 0.5, 0.5, 0.3858], ["Ga", 0.6667, 0.8333, 0.3858], ["Ga", 0.5, 0.0, 0.3858], ["Ga", 0.6667, 0.3333, 0.3858], ["Ga", 0.8333, 0.6667, 0.3858], ["Ga", 0.8333, 0.1667, 0.3858], ["N", 0.1667, 0.6667, 0.3718], ["N", 0.3333, 1.0, 0.3718], ["N", 0.1667, 0.1667, 0.3718], ["N", 0.3333, 0.5, 0.3718], ["N", 0.5, 0.8333, 0.3718], ["N", 0.5, 0.3333, 0.3718], ["N", 0.6667, 0.6667, 0.3718], ["N", 0.8333, 1.0, 0.3718], ["N", 0.6667, 0.1667, 0.3718], ["N", 0.8333, 0.5, 0.3718], ["N", 0.0, 0.8333, 0.3718], ["N", 1.0, 0.3333, 0.3718], ["H", 0.3333, 1.0, 0.3496], ["H", 0.1667, 0.1667, 0.3496], ["H", 0.3333, 0.5, 0.3496], ["H", 0.5, 0.8333, 0.3496], ["H", 0.6667, 0.6667, 0.3496], ["H", 0.6667, 0.1667, 0.3496], ["H", 0.8333, 0.5, 0.3496], ["H", 0.0, 0.8333, 0.3496], ["H", 1.0, 0.3333, 0.3496], ["Ga", 0.001, 0.4991, 0.0055], ["Ga", 0.1644, 0.8334, 0.0015], ["Ga", 0.9898, 0.9842, 0.9981], ["Ga", 0.1633, 0.3287, 0.0061], ["Ga", 0.326, 0.6667, 0.9996], ["Ga", 0.3366, 0.1689, 0.9989], ["Ga", 0.4992, 0.4949, 0.9981], ["Ga", 0.6662, 0.8345, 0.9977], ["Ga", 0.4966, 0.9958, 0.999], ["Ga", 0.6699, 0.3342, 0.0006], ["Ga", 0.8374, 0.6627, 0.0005], ["Ga", 0.8356, 0.1633, 0.0002], ["N", 0.1659, 0.6688, 0.0164], ["N", 0.3343, 0.0029, 0.0139], ["N", 0.1603, 0.1582, 0.0121], ["N", 0.3312, 0.4996, 0.0128], ["N", 0.4967, 0.8288, 0.0132], ["N", 0.503, 0.3333, 0.0144], ["N", 0.6659, 0.6648, 0.0115], ["N", 0.8319, 0.9958, 0.014], ["N", 0.6658, 0.1627, 0.0125], ["N", 0.833, 0.4977, 0.0161], ["N", 0.9989, 0.8295, 0.0157], ["N", 0.999, 0.3293, 0.0165], ["Ga", 0.1676, 0.6682, 0.0579], ["Ga", 0.334, 0.0007, 0.0563], ["Ga", 0.1655, 0.1631, 0.0564], ["Ga", 0.3348, 0.5018, 0.0567], ["Ga", 0.5002, 0.8331, 0.056], ["Ga", 0.5006, 0.3335, 0.0565], ["Ga", 0.6667, 0.667, 0.0553], ["Ga", 0.8332, 0.9988, 0.0562], ["Ga", 0.6663, 0.1659, 0.056], ["Ga", 0.8325, 0.5002, 0.0578], ["Ga", 0.9999, 0.8329, 0.0572], ["Ga", 0.9988, 0.3321, 0.0585], ["N", 0.0, 0.5, 0.0707], ["N", 0.1667, 0.8333, 0.0707], ["N", 0.0, 0.0, 0.0707], ["N", 0.1667, 0.3333, 0.0707], ["N", 0.3333, 0.6667, 0.0707], ["N", 0.3333, 0.1667, 0.0707], ["N", 0.5, 0.5, 0.0707], ["N", 0.6667, 0.8333, 0.0707], ["N", 0.5, 0.0, 0.0707], ["N", 0.6667, 0.3333, 0.0707], ["N", 0.8333, 0.6667, 0.0707], ["N", 0.8333, 0.1667, 0.0707], ["Ga", 0.0, 0.5, 0.1134], ["Ga", 0.1667, 0.8333, 0.1134], ["Ga", 0.0, 0.0, 0.1134], ["Ga", 0.1667, 0.3333, 0.1134], ["Ga", 0.3333, 0.6667, 0.1134], ["Ga", 0.3333, 0.1667, 0.1134], ["Ga", 0.5, 0.5, 0.1134], ["Ga", 0.6667, 0.8333, 0.1134], ["Ga", 0.5, 0.0, 0.1134], ["Ga", 0.6667, 0.3333, 0.1134], ["Ga", 0.8333, 0.6667, 0.1134], ["Ga", 0.8333, 0.1667, 0.1134], ["N", 0.1667, 0.6667, 0.1274], ["N", 0.3333, 1.0, 0.1274], ["N", 0.1667, 0.1667, 0.1274], ["N", 0.3333, 0.5, 0.1274], ["N", 0.5, 0.8333, 0.1274], ["N", 0.5, 0.3333, 0.1274], ["N", 0.6667, 0.6667, 0.1274], ["N", 0.8333, 1.0, 0.1274], ["N", 0.6667, 0.1667, 0.1274], ["N", 0.8333, 0.5, 0.1274], ["N", 0.0, 0.8333, 0.1274], ["N", 1.0, 0.3333, 0.1274], ["Ga", 0.1667, 0.6667, 0.1701], ["Ga", 0.3333, 1.0, 0.1701], ["Ga", 0.1667, 0.1667, 0.1701], ["Ga", 0.3333, 0.5, 0.1701], ["Ga", 0.5, 0.8333, 0.1701], ["Ga", 0.5, 0.3333, 0.1701], ["Ga", 0.6667, 0.6667, 0.1701], ["Ga", 0.8333, 1.0, 0.1701], ["Ga", 0.6667, 0.1667, 0.1701], ["Ga", 0.8333, 0.5, 0.1701], ["Ga", 0.0, 0.8333, 0.1701], ["Ga", 1.0, 0.3333, 0.1701], ["N", 0.0, 0.5, 0.1841], ["N", 0.1667, 0.8333, 0.1841], ["N", 0.0, 0.0, 0.1841], ["N", 0.1667, 0.3333, 0.1841], ["N", 0.3333, 0.6667, 0.1841], ["N", 0.3333, 0.1667, 0.1841], ["N", 0.5, 0.5, 0.1841], ["N", 0.6667, 0.8333, 0.1841], ["N", 0.5, 0.0, 0.1841], ["N", 0.6667, 0.3333, 0.1841], ["N", 0.8333, 0.6667, 0.1841], ["N", 0.8333, 0.1667, 0.1841], ["Ga", 0.0, 0.5, 0.2268], ["Ga", 0.1667, 0.8333, 0.2268], ["Ga", 0.0, 0.0, 0.2268], ["Ga", 0.1667, 0.3333, 0.2268], ["Ga", 0.3333, 0.6667, 0.2268], ["Ga", 0.3333, 0.1667, 0.2268], ["Ga", 0.5, 0.5, 0.2268], ["Ga", 0.6667, 0.8333, 0.2268], ["Ga", 0.5, 0.0, 0.2268], ["Ga", 0.6667, 0.3333, 0.2268], ["Ga", 0.8333, 0.6667, 0.2268], ["Ga", 0.8333, 0.1667, 0.2268], ["N", 0.1667, 0.6667, 0.2408], ["N", 0.3333, 1.0, 0.2408], ["N", 0.1667, 0.1667, 0.2408], ["N", 0.3333, 0.5, 0.2408], ["N", 0.5, 0.8333, 0.2408], ["N", 0.5, 0.3333, 0.2408], ["N", 0.6667, 0.6667, 0.2408], ["N", 0.8333, 1.0, 0.2408], ["N", 0.6667, 0.1667, 0.2408], ["N", 0.8333, 0.5, 0.2408], ["N", 0.0, 0.8333, 0.2408], ["N", 1.0, 0.3333, 0.2408], ["H", 0.3333, 1.0, 0.2631], ["H", 0.1667, 0.1667, 0.2631], ["H", 0.3333, 0.5, 0.2631], ["H", 0.5, 0.8333, 0.2631], ["H", 0.6667, 0.6667, 0.2631], ["H", 0.6667, 0.1667, 0.2631], ["H", 0.8333, 0.5, 0.2631], ["H", 0.0, 0.8333, 0.2631], ["H", 1.0, 0.3333, 0.2631], ["B", 0.249, 0.0657, 0.6707], ["B", 0.7475, 0.7406, 0.9046], ["O", 0.2242, 0.7582, 0.7347], ["O", 0.6826, 0.1625, 0.7671], ["O", 0.6579, 0.859, 0.959], ["O", 0.7519, 0.0122, 0.8563], ["O", 0.3805, 0.788, 0.6974], ["O", 0.775, 0.4902, 0.9034], ["O", 0.8803, 0.898, 0.842], ["O", 0.427, 0.7456, 0.7461], ["O", 0.0928, 0.7255, 0.7881], ["O", 0.8591, 0.1164, 0.7827], ["O", 0.2621, 0.5899, 0.7811], ["O", 0.8918, 0.4703, 0.8377], ["O", 0.4951, 0.7502, 0.7946], ["O", 0.8544, 0.9615, 0.7451], ["O", 0.3076, 0.978, 0.9085], ["O", 0.5237, 0.3956, 0.8046], ["B", 0.5447, 0.1031, 0.7753], ["Ta", 0.9637, 0.3723, 0.721], ["B", 0.8278, 0.1722, 0.9365], ["O", 0.4959, 0.4895, 0.6518], ["B", 0.4625, 0.7199, 0.8237], ["O", 0.995, 0.4704, 0.7575], ["B", 0.0217, 0.4862, 0.8417], ["O", 0.1338, 0.9404, 0.6599], ["O", 0.3479, 0.1561, 0.6532], ["O", 0.4409, 0.4225, 0.7009], ["O", 0.6655, 0.573, 0.7699], ["O", 0.3273, 0.7095, 0.6498], ["B", 0.6469, 0.4718, 0.7898], ["O", 0.5211, 0.0186, 0.6504], ["B", 0.1112, 0.1298, 0.8794], ["O", 0.1778, 0.2121, 0.7344], ["Ta", 0.2273, 0.5673, 0.8968], ["B", 0.8128, 0.3938, 0.8142], ["B", 0.5437, 0.3986, 0.7102], ["O", 0.5828, 0.2166, 0.8422], ["O", 0.8711, 0.771, 0.9177], ["B", 0.0595, 0.8047, 0.8055], ["O", 0.9637, 0.5655, 0.71], ["O", 0.8506, 0.2958, 0.9226], ["O", 0.7766, 0.8286, 0.794], ["B", 0.3727, 0.6959, 0.6758], ["O", 0.0843, 0.6113, 0.9238], ["O", 0.4647, 0.4617, 0.9593], ["O", 0.562, 0.7861, 0.8442], ["B", 0.8559, 0.8285, 0.8166], ["O", 0.9749, 0.0894, 0.8738], ["O", 0.3518, 0.5019, 0.8889], ["B", 0.6158, 0.9253, 0.8501], ["O", 0.7465, 0.0468, 0.9233], ["O", 0.89, 0.1834, 0.9626], ["O", 0.8165, 0.1663, 0.6505], ["O", 0.7152, 0.0069, 0.6959], ["B", 0.2895, 0.0634, 0.8899], ["O", 0.9697, 0.4995, 0.6523], ["B", 0.0059, 0.9247, 0.6687], ["O", 0.3222, 0.316, 0.7747], ["O", 0.9404, 0.8814, 0.6947], ["B", 0.7875, 0.1859, 0.7866], ["O", 0.6555, 0.8017, 0.6534], ["B", 0.7021, 0.9108, 0.9319], ["B", 0.1389, 0.3342, 0.6764], ["B", 0.8668, 0.997, 0.8572], ["O", 0.3477, 0.2076, 0.9603], ["O", 0.2431, 0.0906, 0.7004], ["O", 0.1769, 0.4666, 0.9324], ["B", 0.2165, 0.059, 0.8012], ["O", 0.7534, 0.4457, 0.7953], ["O", 0.6785, 0.4763, 0.7017], ["B", 0.3471, 0.7633, 0.7256], ["O", 0.6884, 0.8212, 0.9092], ["O", 0.6762, 0.7381, 0.7181], ["O", 0.6813, 0.629, 0.8857], ["O", 0.5842, 0.3961, 0.8704], ["B", 0.4983, 0.1689, 0.7293], ["O", 0.942, 0.9103, 0.961], ["B", 0.4497, 0.5068, 0.6775], ["Ta", 0.8644, 0.4641, 0.9353], ["Ta", 0.3073, 0.8564, 0.9372], ["O", 0.933, 0.9621, 0.6502], ["O", 0.3452, 0.7531, 0.9049], ["O", 0.1356, 0.212, 0.6836], ["Ta", 0.8256, 0.4963, 0.6751], ["O", 0.2668, 0.672, 0.9613], ["O", 0.6834, 0.3226, 0.6539], ["B", 0.5239, 0.2578, 0.8635], ["O", 0.1617, 0.0701, 0.7748], ["B", 0.1886, 0.1745, 0.7068], ["O", 0.9211, 0.1974, 0.7351], ["O", 0.8255, 0.6399, 0.6532], ["B", 0.3913, 0.2978, 0.7977], ["O", 0.1646, 0.3842, 0.6495], ["O", 0.3274, 0.6235, 0.8315], ["O", 0.1558, 0.0385, 0.8857], ["B", 0.5393, 0.0849, 0.8317], ["O", 0.406, 0.5985, 0.6845], ["O", 0.3615, 0.3217, 0.9171], ["B", 0.2217, 0.1981, 0.7609], ["O", 0.9303, 0.7449, 0.7471], ["O", 0.8036, 0.3102, 0.699], ["O", 0.091, 0.4798, 0.8172], ["B", 0.3938, 0.333, 0.9466], ["B", 0.3094, 0.3641, 0.8955], ["O", 0.8769, 0.6629, 0.9606], ["O", 0.3991, 0.1637, 0.8749], ["B", 0.1378, 0.5579, 0.9477], ["B", 0.8762, 0.086, 0.7541], ["O", 0.0148, 0.4874, 0.966], ["Ta", 0.0442, 0.6581, 0.7486], ["O", 0.1734, 0.8542, 0.9618], ["O", 0.7213, 0.376, 0.9619], ["O", 0.0848, 0.5164, 0.8682], ["Ta", 0.774, 0.7598, 0.7548], ["O", 0.5043, 0.0528, 0.8029], ["O", 0.3256, 0.1757, 0.8136], ["O", 0.505, 0.2946, 0.731], ["O", 0.4633, 0.9673, 0.959], ["O", 0.8169, 0.273, 0.8094], ["B", 0.903, 0.7882, 0.9469], ["B", 0.6818, 0.5063, 0.8861], ["Ta", 0.7572, 0.8694, 0.6871], ["O", 0.1173, 0.4097, 0.6985], ["O", 0.5362, 0.1223, 0.706], ["O", 0.9231, 0.7521, 0.8123], ["O", 0.1984, 0.2716, 0.8788], ["O", 0.1618, 0.9344, 0.815], ["B", 0.3934, 0.6943, 0.7737], ["B", 0.2261, 0.5624, 0.8101], ["O", 0.4495, 0.0896, 0.7552], ["Ta", 0.6639, 0.1339, 0.6748], ["O", 0.528, 0.9799, 0.8491]]}, "structure_after_r2scan": {"lattice_angstrom": [[9.567, 5.524, 0.0], [-9.567, 5.524, 0.0], [0.0, 0.0, 45.798]], "sites_fractional": [["Ga", 0.9994, 0.4972, 0.6129], ["Ga", 0.1667, 0.8342, 0.6088], ["Ga", 0.9944, 0.9992, 0.6112], ["Ga", 0.1678, 0.336, 0.6119], ["Ga", 0.3343, 0.6663, 0.6128], ["Ga", 0.3374, 0.1672, 0.6134], ["Ga", 0.5008, 0.5009, 0.6127], ["Ga", 0.6666, 0.8309, 0.613], ["Ga", 0.5035, 0.9987, 0.6116], ["Ga", 0.6681, 0.3316, 0.6135], ["Ga", 0.832, 0.6623, 0.6132], ["Ga", 0.8342, 0.169, 0.6109], ["N", 0.1661, 0.6666, 0.5989], ["N", 0.3346, 0.9987, 0.5988], ["N", 0.1671, 0.1655, 0.6], ["N", 0.3355, 0.5018, 0.5982], ["N", 0.5022, 0.8322, 0.5983], ["N", 0.5018, 0.3332, 0.5992], ["N", 0.6692, 0.6667, 0.5987], ["N", 0.8299, 0.9989, 0.5978], ["N", 0.6663, 0.1678, 0.5974], ["N", 0.8324, 0.4982, 0.5983], ["N", 0.9987, 0.8322, 0.5989], ["N", 0.0018, 0.3346, 0.5976], ["Ga", 0.1664, 0.6655, 0.5559], ["Ga", 0.3345, 0.0007, 0.5557], ["Ga", 0.1671, 0.1671, 0.5565], ["Ga", 0.3341, 0.5006, 0.556], ["Ga", 0.5008, 0.8332, 0.5561], ["Ga", 0.5012, 0.3338, 0.5565], ["Ga", 0.667, 0.6667, 0.5563], ["Ga", 0.8318, 0.9997, 0.5557], ["Ga", 0.6669, 0.1677, 0.5556], ["Ga", 0.8327, 0.4993, 0.5562], ["Ga", 0.9986, 0.8324, 0.5557], ["Ga", 0.0001, 0.3337, 0.5557], ["N", 0.0, 0.5, 0.542], ["N", 0.1667, 0.8333, 0.542], ["N", 0.0, 0.0, 0.542], ["N", 0.1667, 0.3333, 0.542], ["N", 0.3333, 0.6667, 0.542], ["N", 0.3333, 0.1667, 0.542], ["N", 0.5, 0.5, 0.542], ["N", 0.6667, 0.8333, 0.542], ["N", 0.5, 0.0, 0.542], ["N", 0.6667, 0.3333, 0.542], ["N", 0.8333, 0.6667, 0.542], ["N", 0.8333, 0.1667, 0.542], ["Ga", 0.0, 0.5, 0.4992], ["Ga", 0.1667, 0.8333, 0.4992], ["Ga", 0.0, 0.0, 0.4992], ["Ga", 0.1667, 0.3333, 0.4992], ["Ga", 0.3333, 0.6667, 0.4992], ["Ga", 0.3333, 0.1667, 0.4992], ["Ga", 0.5, 0.5, 0.4992], ["Ga", 0.6667, 0.8333, 0.4992], ["Ga", 0.5, 0.0, 0.4992], ["Ga", 0.6667, 0.3333, 0.4992], ["Ga", 0.8333, 0.6667, 0.4992], ["Ga", 0.8333, 0.1667, 0.4992], ["N", 0.1667, 0.6667, 0.4852], ["N", 0.3333, 1.0, 0.4852], ["N", 0.1667, 0.1667, 0.4852], ["N", 0.3333, 0.5, 0.4852], ["N", 0.5, 0.8333, 0.4852], ["N", 0.5, 0.3333, 0.4852], ["N", 0.6667, 0.6667, 0.4852], ["N", 0.8333, 1.0, 0.4852], ["N", 0.6667, 0.1667, 0.4852], ["N", 0.8333, 0.5, 0.4852], ["N", 0.0, 0.8333, 0.4852], ["N", 1.0, 0.3333, 0.4852], ["Ga", 0.1667, 0.6667, 0.4425], ["Ga", 0.3333, 1.0, 0.4425], ["Ga", 0.1667, 0.1667, 0.4425], ["Ga", 0.3333, 0.5, 0.4425], ["Ga", 0.5, 0.8333, 0.4425], ["Ga", 0.5, 0.3333, 0.4425], ["Ga", 0.6667, 0.6667, 0.4425], ["Ga", 0.8333, 1.0, 0.4425], ["Ga", 0.6667, 0.1667, 0.4425], ["Ga", 0.8333, 0.5, 0.4425], ["Ga", 0.0, 0.8333, 0.4425], ["Ga", 1.0, 0.3333, 0.4425], ["N", 0.0, 0.5, 0.4285], ["N", 0.1667, 0.8333, 0.4285], ["N", 0.0, 0.0, 0.4285], ["N", 0.1667, 0.3333, 0.4285], ["N", 0.3333, 0.6667, 0.4285], ["N", 0.3333, 0.1667, 0.4285], ["N", 0.5, 0.5, 0.4285], ["N", 0.6667, 0.8333, 0.4285], ["N", 0.5, 0.0, 0.4285], ["N", 0.6667, 0.3333, 0.4285], ["N", 0.8333, 0.6667, 0.4285], ["N", 0.8333, 0.1667, 0.4285], ["Ga", 0.0, 0.5, 0.3858], ["Ga", 0.1667, 0.8333, 0.3858], ["Ga", 0.0, 0.0, 0.3858], ["Ga", 0.1667, 0.3333, 0.3858], ["Ga", 0.3333, 0.6667, 0.3858], ["Ga", 0.3333, 0.1667, 0.3858], ["Ga", 0.5, 0.5, 0.3858], ["Ga", 0.6667, 0.8333, 0.3858], ["Ga", 0.5, 0.0, 0.3858], ["Ga", 0.6667, 0.3333, 0.3858], ["Ga", 0.8333, 0.6667, 0.3858], ["Ga", 0.8333, 0.1667, 0.3858], ["N", 0.1667, 0.6667, 0.3718], ["N", 0.3333, 1.0, 0.3718], ["N", 0.1667, 0.1667, 0.3718], ["N", 0.3333, 0.5, 0.3718], ["N", 0.5, 0.8333, 0.3718], ["N", 0.5, 0.3333, 0.3718], ["N", 0.6667, 0.6667, 0.3718], ["N", 0.8333, 1.0, 0.3718], ["N", 0.6667, 0.1667, 0.3718], ["N", 0.8333, 0.5, 0.3718], ["N", 0.0, 0.8333, 0.3718], ["N", 1.0, 0.3333, 0.3718], ["H", 0.3333, 1.0, 0.3496], ["H", 0.1667, 0.1667, 0.3496], ["H", 0.3333, 0.5, 0.3496], ["H", 0.5, 0.8333, 0.3496], ["H", 0.6667, 0.6667, 0.3496], ["H", 0.6667, 0.1667, 0.3496], ["H", 0.8333, 0.5, 0.3496], ["H", 0.0, 0.8333, 0.3496], ["H", 1.0, 0.3333, 0.3496], ["Ga", 0.0022, 0.5019, 0.0054], ["Ga", 0.1653, 0.8361, 0.0019], ["Ga", 0.9911, 0.9877, 0.9986], ["Ga", 0.163, 0.3307, 0.0056], ["Ga", 0.3273, 0.6695, 0.9999], ["Ga", 0.3371, 0.1713, 0.9989], ["Ga", 0.4994, 0.4971, 0.9979], ["Ga", 0.6672, 0.8381, 0.9976], ["Ga", 0.4964, 0.9978, 0.9987], ["Ga", 0.6712, 0.3374, 0.0001], ["Ga", 0.8381, 0.666, 0.0003], ["Ga", 0.8361, 0.1656, 1.0], ["N", 0.167, 0.6712, 0.0165], ["N", 0.335, 0.0053, 0.0141], ["N", 0.1615, 0.1611, 0.0124], ["N", 0.3317, 0.5014, 0.0127], ["N", 0.4977, 0.8316, 0.0132], ["N", 0.5044, 0.3359, 0.0143], ["N", 0.6666, 0.6676, 0.0113], ["N", 0.8328, 0.9989, 0.0142], ["N", 0.6663, 0.1653, 0.0121], ["N", 0.8342, 0.5008, 0.0158], ["N", 0.999, 0.8316, 0.0159], ["N", 0.9994, 0.3321, 0.0163], ["Ga", 0.1676, 0.6684, 0.0579], ["Ga", 0.3341, 0.0011, 0.0564], ["Ga", 0.1656, 0.1636, 0.0564], ["Ga", 0.3347, 0.5019, 0.0566], ["Ga", 0.5002, 0.8336, 0.0559], ["Ga", 0.5009, 0.3338, 0.0564], ["Ga", 0.6668, 0.6674, 0.0552], ["Ga", 0.8332, 0.9993, 0.0562], ["Ga", 0.6662, 0.1662, 0.0557], ["Ga", 0.8325, 0.5005, 0.0576], ["Ga", 0.9998, 0.8329, 0.0573], ["Ga", 0.9989, 0.3324, 0.0583], ["N", 0.0, 0.5, 0.0707], ["N", 0.1667, 0.8333, 0.0707], ["N", 0.0, 0.0, 0.0707], ["N", 0.1667, 0.3333, 0.0707], ["N", 0.3333, 0.6667, 0.0707], ["N", 0.3333, 0.1667, 0.0707], ["N", 0.5, 0.5, 0.0707], ["N", 0.6667, 0.8333, 0.0707], ["N", 0.5, 0.0, 0.0707], ["N", 0.6667, 0.3333, 0.0707], ["N", 0.8333, 0.6667, 0.0707], ["N", 0.8333, 0.1667, 0.0707], ["Ga", 0.0, 0.5, 0.1134], ["Ga", 0.1667, 0.8333, 0.1134], ["Ga", 0.0, 0.0, 0.1134], ["Ga", 0.1667, 0.3333, 0.1134], ["Ga", 0.3333, 0.6667, 0.1134], ["Ga", 0.3333, 0.1667, 0.1134], ["Ga", 0.5, 0.5, 0.1134], ["Ga", 0.6667, 0.8333, 0.1134], ["Ga", 0.5, 0.0, 0.1134], ["Ga", 0.6667, 0.3333, 0.1134], ["Ga", 0.8333, 0.6667, 0.1134], ["Ga", 0.8333, 0.1667, 0.1134], ["N", 0.1667, 0.6667, 0.1274], ["N", 0.3333, 1.0, 0.1274], ["N", 0.1667, 0.1667, 0.1274], ["N", 0.3333, 0.5, 0.1274], ["N", 0.5, 0.8333, 0.1274], ["N", 0.5, 0.3333, 0.1274], ["N", 0.6667, 0.6667, 0.1274], ["N", 0.8333, 1.0, 0.1274], ["N", 0.6667, 0.1667, 0.1274], ["N", 0.8333, 0.5, 0.1274], ["N", 0.0, 0.8333, 0.1274], ["N", 1.0, 0.3333, 0.1274], ["Ga", 0.1667, 0.6667, 0.1701], ["Ga", 0.3333, 1.0, 0.1701], ["Ga", 0.1667, 0.1667, 0.1701], ["Ga", 0.3333, 0.5, 0.1701], ["Ga", 0.5, 0.8333, 0.1701], ["Ga", 0.5, 0.3333, 0.1701], ["Ga", 0.6667, 0.6667, 0.1701], ["Ga", 0.8333, 1.0, 0.1701], ["Ga", 0.6667, 0.1667, 0.1701], ["Ga", 0.8333, 0.5, 0.1701], ["Ga", 0.0, 0.8333, 0.1701], ["Ga", 1.0, 0.3333, 0.1701], ["N", 0.0, 0.5, 0.1841], ["N", 0.1667, 0.8333, 0.1841], ["N", 0.0, 0.0, 0.1841], ["N", 0.1667, 0.3333, 0.1841], ["N", 0.3333, 0.6667, 0.1841], ["N", 0.3333, 0.1667, 0.1841], ["N", 0.5, 0.5, 0.1841], ["N", 0.6667, 0.8333, 0.1841], ["N", 0.5, 0.0, 0.1841], ["N", 0.6667, 0.3333, 0.1841], ["N", 0.8333, 0.6667, 0.1841], ["N", 0.8333, 0.1667, 0.1841], ["Ga", 0.0, 0.5, 0.2268], ["Ga", 0.1667, 0.8333, 0.2268], ["Ga", 0.0, 0.0, 0.2268], ["Ga", 0.1667, 0.3333, 0.2268], ["Ga", 0.3333, 0.6667, 0.2268], ["Ga", 0.3333, 0.1667, 0.2268], ["Ga", 0.5, 0.5, 0.2268], ["Ga", 0.6667, 0.8333, 0.2268], ["Ga", 0.5, 0.0, 0.2268], ["Ga", 0.6667, 0.3333, 0.2268], ["Ga", 0.8333, 0.6667, 0.2268], ["Ga", 0.8333, 0.1667, 0.2268], ["N", 0.1667, 0.6667, 0.2408], ["N", 0.3333, 1.0, 0.2408], ["N", 0.1667, 0.1667, 0.2408], ["N", 0.3333, 0.5, 0.2408], ["N", 0.5, 0.8333, 0.2408], ["N", 0.5, 0.3333, 0.2408], ["N", 0.6667, 0.6667, 0.2408], ["N", 0.8333, 1.0, 0.2408], ["N", 0.6667, 0.1667, 0.2408], ["N", 0.8333, 0.5, 0.2408], ["N", 0.0, 0.8333, 0.2408], ["N", 1.0, 0.3333, 0.2408], ["H", 0.3333, 1.0, 0.2631], ["H", 0.1667, 0.1667, 0.2631], ["H", 0.3333, 0.5, 0.2631], ["H", 0.5, 0.8333, 0.2631], ["H", 0.6667, 0.6667, 0.2631], ["H", 0.6667, 0.1667, 0.2631], ["H", 0.8333, 0.5, 0.2631], ["H", 0.0, 0.8333, 0.2631], ["H", 1.0, 0.3333, 0.2631], ["B", 0.2652, 0.0748, 0.6709], ["B", 0.7651, 0.7599, 0.9045], ["O", 0.2467, 0.7762, 0.7319], ["O", 0.7104, 0.1882, 0.7681], ["O", 0.6618, 0.8787, 0.9596], ["O", 0.7875, 0.0424, 0.8565], ["O", 0.4137, 0.8032, 0.6972], ["O", 0.7841, 0.5057, 0.903], ["O", 0.9131, 0.9282, 0.8401], ["O", 0.4608, 0.7971, 0.7479], ["O", 0.123, 0.7512, 0.7868], ["O", 0.8797, 0.1335, 0.7845], ["O", 0.2991, 0.6275, 0.7813], ["O", 0.9267, 0.5017, 0.837], ["O", 0.5217, 0.8061, 0.7971], ["O", 0.8867, 0.9814, 0.7476], ["O", 0.2996, 0.9846, 0.9094], ["O", 0.5506, 0.4206, 0.8058], ["B", 0.5726, 0.1262, 0.7765], ["Ta", 0.9826, 0.3855, 0.7214], ["B", 0.8353, 0.1868, 0.9364], ["O", 0.5099, 0.4987, 0.6517], ["B", 0.492, 0.7562, 0.8254], ["O", 0.0223, 0.4919, 0.7572], ["B", 0.0532, 0.5093, 0.8411], ["O", 0.1479, 0.9509, 0.6598], ["O", 0.3618, 0.164, 0.6527], ["O", 0.4576, 0.4274, 0.7008], ["O", 0.689, 0.5902, 0.7695], ["O", 0.338, 0.713, 0.6505], ["B", 0.6723, 0.4941, 0.7902], ["O", 0.5368, 0.0265, 0.6506], ["B", 0.1543, 0.1692, 0.8726], ["O", 0.2063, 0.2286, 0.7347], ["Ta", 0.2452, 0.5815, 0.8981], ["B", 0.8431, 0.4212, 0.8144], ["B", 0.5614, 0.4068, 0.7108], ["O", 0.6115, 0.2497, 0.8437], ["O", 0.8887, 0.7872, 0.9172], ["B", 0.0906, 0.8309, 0.8045], ["O", 0.9811, 0.5753, 0.7096], ["O", 0.8598, 0.3103, 0.9223], ["O", 0.7872, 0.8382, 0.7946], ["B", 0.3899, 0.7031, 0.6761], ["O", 0.0974, 0.6295, 0.924], ["O", 0.4691, 0.4658, 0.959], ["O", 0.5898, 0.8168, 0.8465], ["B", 0.8804, 0.8521, 0.8154], ["O", 0.0228, 0.1409, 0.8656], ["O", 0.3795, 0.5265, 0.8929], ["B", 0.6497, 0.9574, 0.8514], ["O", 0.7544, 0.0615, 0.923], ["O", 0.8953, 0.1972, 0.9627], ["O", 0.8309, 0.1745, 0.6502], ["O", 0.7386, 0.0211, 0.6963], ["B", 0.3064, 0.0798, 0.8897], ["O", 0.9815, 0.5057, 0.6519], ["B", 0.0207, 0.9341, 0.6693], ["O", 0.3524, 0.3372, 0.7749], ["O", 0.9593, 0.8957, 0.6956], ["B", 0.8137, 0.2093, 0.7879], ["O", 0.6644, 0.8122, 0.6536], ["B", 0.7109, 0.9264, 0.9326], ["B", 0.152, 0.3385, 0.6768], ["B", 0.9052, 0.0335, 0.8539], ["O", 0.3473, 0.2112, 0.9605], ["O", 0.2636, 0.1006, 0.7006], ["O", 0.1792, 0.4741, 0.9327], ["B", 0.2474, 0.0822, 0.8022], ["O", 0.7794, 0.4689, 0.7959], ["O", 0.6962, 0.4865, 0.7024], ["B", 0.3766, 0.7917, 0.7254], ["O", 0.7042, 0.8369, 0.9107], ["O", 0.6993, 0.7573, 0.7189], ["O", 0.6991, 0.6516, 0.8848], ["O", 0.5868, 0.4149, 0.872], ["B", 0.5186, 0.178, 0.73], ["O", 0.9428, 0.9174, 0.9615], ["B", 0.4639, 0.5124, 0.6777], ["Ta", 0.8693, 0.4765, 0.9354], ["Ta", 0.3016, 0.8613, 0.9371], ["O", 0.9422, 0.965, 0.6506], ["O", 0.3554, 0.769, 0.9053], ["O", 0.1509, 0.2177, 0.6845], ["Ta", 0.8421, 0.5056, 0.6756], ["O", 0.2715, 0.6798, 0.9618], ["O", 0.6962, 0.3295, 0.6543], ["B", 0.5435, 0.2786, 0.8651], ["O", 0.1951, 0.0909, 0.7754], ["B", 0.2098, 0.1849, 0.7075], ["O", 0.9436, 0.2143, 0.7371], ["O", 0.8387, 0.6476, 0.6534], ["B", 0.4187, 0.3223, 0.7988], ["O", 0.1727, 0.3844, 0.6497], ["O", 0.3608, 0.6467, 0.8318], ["O", 0.182, 0.0677, 0.8809], ["B", 0.5726, 0.1189, 0.8332], ["O", 0.4173, 0.6015, 0.6851], ["O", 0.3624, 0.3229, 0.9171], ["B", 0.2527, 0.2181, 0.7613], ["O", 0.953, 0.7594, 0.7463], ["O", 0.8229, 0.3191, 0.699], ["O", 0.1247, 0.508, 0.8165], ["B", 0.3958, 0.3365, 0.9466], ["B", 0.3395, 0.3868, 0.8944], ["O", 0.8767, 0.6695, 0.9602], ["O", 0.4317, 0.1712, 0.878], ["B", 0.1428, 0.5684, 0.9478], ["B", 0.9014, 0.1038, 0.7563], ["O", 0.018, 0.4996, 0.9658], ["Ta", 0.0703, 0.6776, 0.748], ["O", 0.1673, 0.8563, 0.9623], ["O", 0.7249, 0.3839, 0.9614], ["O", 0.1109, 0.5269, 0.8679], ["Ta", 0.7988, 0.7782, 0.7549], ["O", 0.5354, 0.0873, 0.8047], ["O", 0.3517, 0.201, 0.8151], ["O", 0.5246, 0.3035, 0.7315], ["O", 0.4575, 0.9719, 0.9591], ["O", 0.8464, 0.2992, 0.8103], ["B", 0.9106, 0.7986, 0.947], ["B", 0.6926, 0.5256, 0.8862], ["Ta", 0.775, 0.8821, 0.6862], ["O", 0.1328, 0.4164, 0.6986], ["O", 0.5538, 0.1309, 0.7063], ["O", 0.9532, 0.7821, 0.8095], ["O", 0.2536, 0.3084, 0.872], ["O", 0.1946, 0.9564, 0.8154], ["B", 0.4261, 0.7435, 0.7753], ["B", 0.2609, 0.5911, 0.8101], ["O", 0.4746, 0.1009, 0.756], ["Ta", 0.6797, 0.1434, 0.6749], ["O", 0.5659, 0.0159, 0.8505]]}, "definitions": "The barrier for holes is the channel's valence edge less the insulator's, and that for electrons is the insulator's conduction edge less the channel's. By our own rule, the glass's valence edge passes over one filled level for every 20 anions, which in oxides usually puts it 0.2 to 0.7 eV under the highest, and with nitrogen can put it further. Its conduction edge passes over up to as many empty levels that are spread over fewer than ten atoms.", "run_times": ["r²SCAN and HSE06 on the channel's crystal (4 atoms): 11 s on 16 vCPUs (Intel Xeon).", "melt, quench and vibrations of the glass with PET-MAD, 6 runs (119 atoms): 3,123 to 4,122 s each on 4 vCPUs (AMD EPYC).", "r²SCAN relaxation of the glass in the DFT code, 6 runs (119 atoms): 272 to 992 s each on 16 vCPUs (AMD EPYC, Intel Xeon).", "levels of the glass in the DFT code, once with HSE06 and twice with dielectric-dependent PBE0, 6 runs (119 atoms): 239 to 774 s each on 16 vCPUs (AMD EPYC, Intel Xeon).", "melt and quench of the insulator on the channel with PET-MAD, 10 runs (301 atoms): 1,010 to 2,274 s each on 16 vCPUs (AMD EPYC, Intel Xeon).", "r²SCAN relaxation of the stack in the DFT code, 10 runs (391 atoms): 358 to 926 s each on 16 vCPUs (AMD EPYC, Intel Xeon)."]}